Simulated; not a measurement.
{"formula": "BiNbO4", "space_group": "C2/c", "property": "lattice thermal conductivity", "of": {"temperature_K": 300}, "method": {"name": "harmonic phonons by finite displacements in r²SCAN", "program": "Our DFT code for the forces and phonopy 4.13 for the interpolation, with our own scripts for the force constants and sums", "known_error": "In our tests of r²SCAN, 11 of 136 crystals with a measured structure had an imaginary mode, and in 7 crystals whose lowest mode was at 20i to 73i cm⁻¹, VASP's lay within 9 cm⁻¹ of it."}, "notes": ["The vibrations are calculated without spin–orbit coupling, which can shift them with such heavy atoms."], "caution": "Some of these results are doubtful; see the notes after them.", "structure": {"cell": {"a": 12.155, "b": 4.968, "c": 5.635, "beta": 100.46}, "sites": [["Bi", "4e", 0, 0.2198, 0.25], ["Nb", "4c", 0.25, 0.25, 0], ["O", "8f", 0.0967, 0.0898, 0.9519], ["O", "8f", 0.1979, 0.5178, 0.7391]], "relaxed_in": "r²SCAN", "starting_structure": "a calculated one from the Open Quantum Materials Database"}, "values": {"conductivity_W_per_m_K": null}, "ground_state": {"method": "r²SCAN", "program": "our DFT code", "energy_above_hull_meV_per_atom": 21, "magnetic_order": "none"}, "notes_on_the_results": {"notes": ["No conductivity was calculated, since the Boltzmann equation needs every phonon to be real.", "There are imaginary modes at 3 of the 6 wavevectors that were calculated. The lowest calculated mode is 173i cm⁻¹ at Γ. It has 53% of its kinetic energy on O and 45% on Nb, and moves the atoms mostly along c. O moves furthest. So the crystal would distort at 0 K, unless zero-point motion prevents it. Heat can make such a structure stable, which harmonic phonons can't show.", "The remaining notes are on the crystal's structure and ground state.", "The crystal's relaxation moved far from the starting structure.", "The crystal lies 21 meV per atom above another structure of this formula, a measured one (COD 1532718) in space group Pnna.", "Without spin–orbit coupling, a wide gap in r²SCAN of an oxide of Bi is typically within about 10% of the measured edge of absorption."]}, "run_times": {"this_property": ["Our DFT code, r²SCAN single point, 23 runs (12 atoms, 120 k-points): 14 to 39 s each on 4 vCPUs, summing to 9.9 min.", "Our DFT code, r²SCAN single point, 68 runs (24 atoms, 60 k-points): 9 to 46 s each on 16 vCPUs, summing to 18 min.", "Our DFT code, r²SCAN DFPT permittivity and Born charges with their ground state (12 atoms, 100 k-points, further k-points of its own for the field's response): 25 s on 16 vCPUs (Intel Xeon).", "phonopy, phonon spectrum and thermal properties from given force constants (12 atoms): 16 s on 4 vCPUs (Intel Xeon).", "phonopy, phonon density of states from given force constants (12 atoms): 7 s on 4 vCPUs (Intel Xeon).", "Together these used 5.6 vCPU-hours."]}}